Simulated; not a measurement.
{"formula": "Y3ScIn", "space_group": "Cmcm", "property": "magnetic ground state among collinear orders", "method": {"name": "r²SCAN", "program": "dft", "known_error": "On metals with no moment on V to Ni or in an f shell in our tests, it told rightly whether a magnet has a net moment or is an antiferromagnet in 4 of 7, gave moments to 7 of 18 that have no magnetic order, and made weak magnets' moments several times too large. Its competing phases and elements may have used any of our builds. Put on one zero, their energies agreed within 0.13 meV per atom in nine of ten, but about one magnetic run in fifty ended in another state."}, "notes": ["The moments are spins alone, and a site's is that within a sphere whose radius is about 0.4 of its atom's shortest bond.", "A label such as Y1 counts that element's sites, in the structure's order.", "r²SCAN can give a metal moments that are too large, or that the real one lacks, and can choose the wrong order."], "caution": "Some of these results are doubtful; see the notes after them.", "values": {"magnetic_order": "antiferromagnetic", "kind_of_order_is_decided_in_this_method": true, "net_moment_μB_per_formula_unit": 0.0, "site_moments_μB": {"Y1": [0.22, -0.22], "Y2": [0.44, -0.44], "Y3": [0.19, -0.19], "Sc": [0.67, -0.67], "In": [0.06, -0.06]}, "list_of_orders": [{"order": "the ground state's order (spins opposed in none of the Sc–Y2 pairs at 3.38 Å, none of the Y2–Y2 pairs at 3.43 Å, all of the Y1–Y1 pairs at 3.61 Å and none of the Sc–Sc pairs at 5.83 Å)", "energy_meV_per_magnetic_atom": -5.3}, {"order": "parallel spins (0.4 μB on only 1/3 of the Y)", "energy_meV_per_magnetic_atom": 0}, {"order": "spins opposed in half of the Y2–Y2 pairs at 3.43 Å (0.3 μB on only 2/3 of the Y and 0.1 μB on Sc)", "energy_meV_per_magnetic_atom": 10.9}]}, "structure": {"cell": {"a": 4.845, "b": 24.248, "c": 4.858}, "sites": [["Y", "4c", 0, 0.055, 0.25], ["Y", "4c", 0, 0.2502, 0.25], ["Y", "4c", 0, 0.4415, 0.25], ["Sc", "4c", 0, 0.8471, 0.25], ["In", "4c", 0, 0.6539, 0.25]], "relaxed_in": "r²SCAN", "starting_structure": "a calculated one from the Alexandria database"}, "ground_state": {"method": "r²SCAN", "program": "dft", "energy_above_hull_meV_per_atom": 75}, "notes_on_the_results": {"notes": ["By their coarse meshes of k-points, the list's energies can be several meV off.", "Spins are parallel out to 7.68 Å, and opposed in all of the Sc–Sc pairs at 7.80 Å and in none at 9.00 Å. That leaves out the Y atoms with smaller moments. The spins form (010) layers 2.4 to 7.4 Å apart, three up and three down.", "This is the lowest state found from 18 collinear starts. The list's distances and energies, per magnetic atom, are from rougher runs with fewer k-points, on the structure relaxed from parallel spins. With the full k-points, and relaxed only where that promised a gain, this state lies 7.2 meV per magnetic atom below parallel spins. Relaxing this order promised next to no gain, so its structure is the one to which the parallel start relaxed. The list leaves out further states, from +17.0 up. The atoms that count as magnetic here are 1/3 of the Y and all of the Sc."]}}